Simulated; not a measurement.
{"formula": "Cs2PbZnO4", "space_group": "I-4", "property": "electric field gradients and quadrupole couplings", "method": {"name": "r²SCAN", "program": "dft", "known_error": "In our tests on 74 crystals, 83 quadrupole couplings of various elements lay typically 10% from the measured ones, and within 25% four times in five, though small ones can be far off."}, "notes": ["The gradients are for atoms at rest. Vzz is the tensor's principal value of largest size. A coupling is the size of eQVzz/h, for the isotope's tabulated quadrupole moment Q (Stone, IAEA, INDC(NDS)-0833, 2021). A site's number counts its element's sites in the structure's order.", "Spin–orbit coupling is left out, which can move the gradients at and beside Pb. In our tests it moved some heavy elements' by next to nothing, and Bi's in Bi₂Se₃ by over half.", "We haven't compared a gradient at Pb with measurement, so the known error doesn't cover it.", "The remaining notes are on the crystal's structure and ground state.", "The gap of an oxide of Zn, Cd, In or tetravalent Sn in r²SCAN is often half the real one."], "structure": {"cell": {"a": 6.303, "c": 8.139}, "sites": [["Cs", "2a", 0, 0, 0], ["Cs", "2c", 0, 0.5, 0.25], ["Pb", "2b", 0, 0, 0.5], ["Zn", "2d", 0, 0.5, 0.75], ["O", "8g", 0.1202, 0.255, 0.6336]], "relaxed_in": "r²SCAN", "starting_structure": "a calculated one from the Alexandria database"}, "values": {"sites": {"Cs1": {"Vzz_1e21_V_per_m2": 3.82, "asymmetry": 0.0, "isotope": "133Cs", "quadrupole_coupling_size_MHz": 0.317, "highest_NQR_line_MHz": 0.068}, "Cs2": {"Vzz_1e21_V_per_m2": 5.23, "asymmetry": 0.0, "isotope": "133Cs", "quadrupole_coupling_size_MHz": 0.434, "highest_NQR_line_MHz": 0.093}, "Pb": {"Vzz_1e21_V_per_m2": 8.82, "asymmetry": 0.0}, "Zn": {"Vzz_1e21_V_per_m2": 3.19, "asymmetry": 0.0, "Vzz_axis": "along c", "isotope": "67Zn", "quadrupole_coupling_size_MHz": 9.4, "highest_NQR_line_MHz": 2.82}, "O": {"Vzz_1e21_V_per_m2": 12.6, "asymmetry": 0.2, "isotope": "17O", "quadrupole_coupling_size_MHz": 7.82, "highest_NQR_line_MHz": 2.33}}}, "ground_state": {"method": "r²SCAN", "program": "dft", "energy_above_hull_meV_per_atom": 48, "magnetic_order": "none"}, "run_times": {"this_property": ["r²SCAN single point with electric field gradients (8 atoms, 6×6×6 k-mesh): 16 s on 4 vCPUs (Intel Xeon)."]}}